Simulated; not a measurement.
{"formula": "Zn2PN3", "space_group": "Cmc2_1", "property": "relaxed structure and ground state", "method": {"name": "PBE", "program": "dft", "in_general": "The crystal is relaxed with density functional theory in a plane-wave PAW code, using PBE, a GGA functional, with spin. DFT starts from a learned potential's guess (PET-MAD or PET-OMat) where that lies near the starting structure, and from the starting structure too where the guess goes far. A few collinear magnetic orders are tried wherever a moment survives, and the relaxation keeps the starting symmetry unless such an order lowers it. All this is at 0 K, for perfectly ordered crystals, without zero-point energy, spin–orbit coupling, a Hubbard U or long-range dispersion forces."}, "values": {"volume_Å3_per_atom": 10.75, "density_g_per_cm3": 5.25, "formation_energy_eV_per_atom": -0.349, "band_gap_eV": 2.49, "least_direct_gap_eV": 3.21, "magnetic_order": "none"}, "structure": {"cell": {"a": 9.409, "b": 5.499, "c": 4.987}, "sites": [["Zn", "8b", 0.1648, 0.1588, 0], ["P", "4a", 0, 0.3405, 0.4852], ["N", "4a", 0, 0.3811, 0.8313], ["N", "8b", 0.1446, 0.1961, 0.4029]], "relaxed_in": "PBE", "starting_structure": "a calculated one from the Materials Project", "before_relaxation": {"space_group": "Cmc2_1", "cell": {"a": 9.332, "b": 5.45, "c": 4.93}, "sites": [["Zn", "8b", 0.1648, 0.1592, 0], ["P", "4a", 0, 0.3404, 0.4871], ["N", "4a", 0, 0.3821, 0.8326], ["N", "8b", 0.1441, 0.1962, 0.4048]]}}, "notes_on_the_results": {"notes": ["Relaxed Zn₂PN₃: space group Cmc2_1, 12 atoms in the primitive cell, 10.75 Å³ per atom, 5.25 g/cm³", "Neighbours: Zn has 4 N (2 at 2.02, 1 at 2.03 and 1 at 2.15 Å) [ZnN₄ tetrahedron, angles 105 to 114°]. P has 4 N (2 at 1.63, 1 at 1.71 and 1 at 1.74 Å). N1 has 2 P at 1.71 and 1.74 Å (124° apart) and 2 Zn at 2.15 Å. N2 has 1 P at 1.63 Å and 3 Zn (2 at 2.02 and 1 at 2.03 Å). The shortest Zn–Zn distance is 3.04 Å.", "Formation energy: −0.349 eV per atom, from hcp Zn (space group P6_3/mmc), black P (space group Cmce; measured enthalpies usually start from red P or else from white P, which lies higher) and N₂ molecules.", "Magnetism: no moments survive from a start with parallel spins.", "Band gap (PBE): 2.49 eV, indirect, from a point near k = (1, 0.32, 0) to Γ. The least direct gap is 3.21 eV, at Γ. Here k is in the reciprocal axes of the conventional cell."]}, "run_times": {"this_calculation": ["PBE single point, 2 runs (12 atoms): 13 s (300 k-points) and 17 s (72 k-points, spin-polarised) on 4 vCPUs.", "PBE relaxation (12 atoms, 72 k-points, 6 steps): 15 s on 4 vCPUs (Intel Xeon).", "PBE single point with band energies, 3 runs (12 atoms, 72 k-points): from 9 s (bands at 6 k-points) to 15 s (bands at 31 k-points) on 4 vCPUs (Intel Xeon), summing to 39 s.", "Together these used 5.6 vCPU-minutes."]}}